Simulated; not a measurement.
{"material": "amorphous W₆₄Si₃₆", "nominal_atomic_percent": {"Si": 36.0, "W": 64.0}, "how_its_cells_were_made": "The learned potential PET-MAD-S 1.6 cooled 6 melts of about 100 atoms (starting temperature 2800 to 3200 K) at 31 to 35 K/ps, with its pressure corrected to DFT's, to 45% of their starting temperature, and then to 300 K in a few ps. VASP, in r²SCAN at one k-point, without spin, then relaxed each glass's atoms and volume at 0 K. So fast a quench leaves more disorder than a real glass has, and the composition may really crystallise or unmix.", "cell": "Number 6 of 6. One cell's values scatter about the glass's.", "atoms_in_the_cell": {"Si": 36, "W": 64}, "structure": {"method": "A learned potential's quench, relaxed in r²SCAN by VASP.", "cubic_cell_side_angstrom": 11.452, "positions_angstrom": {"Si": [[7.63, 3.27, 9.26], [11.41, 1.23, 0.87], [1.89, 9.35, 6.4], [4.19, 6.32, 0.29], [9.23, 4.35, 10.92], [6.61, 6.88, 9.71], [1.09, 7.86, 2.05], [8.71, 8.85, 0.56], [8.19, 11.2, 0.06], [11.14, 9.87, 4.71], [7.26, 5.2, 3.95], [6.15, 9.64, 5.74], [4.4, 4.07, 7.53], [1.61, 5.74, 8.49], [6.7, 0.95, 2.62], [1.32, 3.51, 11.43], [4.21, 6.28, 6.64], [2.95, 10.22, 10.75], [3.78, 10.83, 5.87], [10.7, 2.54, 3.66], [11.0, 3.23, 8.97], [8.42, 4.19, 6.26], [3.99, 9.98, 8.58], [8.18, 2.73, 1.1], [5.44, 9.98, 1.07], [11.0, 8.09, 11.33], [2.81, 10.98, 1.86], [2.87, 6.41, 3.76], [1.4, 2.52, 4.93], [1.24, 2.32, 7.51], [5.98, 2.15, 0.1], [0.4, 0.39, 10.21], [8.89, 6.77, 5.57], [5.87, 8.32, 3.26], [8.58, 1.57, 6.88], [5.24, 1.86, 4.41]], "W": [[2.06, 7.64, 10.85], [7.56, 0.79, 9.2], [0.16, 5.54, 10.61], [3.51, 3.69, 3.55], [1.21, 9.93, 8.82], [3.61, 1.99, 6.44], [6.38, 4.75, 11.01], [0.93, 10.05, 0.59], [2.01, 5.48, 1.5], [10.53, 0.54, 8.04], [1.94, 9.46, 3.76], [8.92, 6.87, 10.62], [4.36, 1.44, 1.88], [2.48, 3.53, 9.25], [8.63, 9.2, 5.06], [6.62, 5.18, 7.79], [2.3, 4.44, 6.26], [2.68, 1.33, 11.23], [3.88, 3.82, 0.4], [8.49, 7.67, 7.87], [4.27, 5.76, 9.31], [2.82, 0.67, 8.71], [1.64, 6.93, 5.95], [7.22, 0.27, 4.99], [10.36, 9.36, 2.38], [5.6, 0.01, 7.6], [10.86, 5.73, 6.5], [9.71, 4.93, 4.03], [8.15, 10.37, 7.36], [10.63, 3.7, 1.39], [11.25, 7.49, 8.75], [5.15, 11.45, 10.5], [10.62, 9.49, 7.07], [4.01, 8.35, 5.15], [7.14, 9.43, 9.82], [10.68, 2.96, 6.24], [4.92, 10.61, 3.49], [4.71, 8.49, 10.52], [8.12, 5.22, 1.61], [3.56, 8.29, 1.91], [6.52, 7.59, 0.81], [7.61, 10.01, 2.43], [6.06, 3.5, 2.32], [9.79, 9.86, 9.79], [6.31, 2.42, 6.69], [9.32, 5.16, 8.51], [9.89, 0.47, 5.06], [5.14, 5.92, 2.61], [5.06, 2.58, 9.31], [0.84, 4.79, 3.9], [0.36, 0.2, 3.06], [5.34, 4.38, 5.19], [6.43, 7.02, 5.45], [9.59, 1.69, 10.64], [5.64, 8.16, 7.81], [1.09, 0.2, 6.07], [9.19, 0.78, 2.33], [10.97, 7.46, 4.24], [2.85, 7.87, 8.23], [2.89, 0.84, 4.04], [8.26, 7.39, 3.14], [1.63, 2.51, 2.24], [10.61, 6.36, 1.77], [8.06, 2.73, 4.1]]}}, "density": {"method": "The volume that VASP's r²SCAN gave after the learned potential's quench.", "known_error": "Against 31 measured amorphous metals it was 3% high on average, and its root-mean-square error in a change was 9%.", "g_per_cm3": 14.1}, "resistivity": {"method": "Calculated by the Kubo–Greenwood formula, in r²SCAN without spin, by our plane-wave PAW DFT code, at 500 eV on a shifted 3×3×3 mesh. The formula's delta function is broadened to a half-width of 0.1 eV at 1/e of its height. The conductivity is averaged over the axes. The structure is VASP's relaxed one, with no thermal motion, so the temperature enters only by the Fermi function. Spin–orbit coupling, localisation beyond the cell, and a real sample's impurities, voids and surfaces are left out.", "known_error": "It narrowly missed our bar on 93 measured amorphous metals with under 40% of Mn, Fe and Co. It was about 10% low on average, and the root-mean-square error of the logarithm was 26% (32% among films), against 53% for one constant. By a split made afterwards, the 71 that are based on transition metals give 21% against 28%, with 83% of clearly different pairs in the right order, where our bar is 85%. All ten that measure over 300 µΩ cm came out at 0.4 to 0.7 of that. Only one of the 93 held nitrogen, and none was a boride or phosphide of an early transition metal.", "at_300_k_microohm_cm": 179.0, "at_other_broadenings_microohm_cm": {"0.05 eV": 211.0, "0.2 eV": 166.0, "0.4 eV": 164.0}, "notes_on_the_results": {"cautions": ["Among the checked alloys that were calculated at 100 to 200 µΩ cm, one constant did as well as this method (22%), so a small difference from another such alloy may not be real."]}}, "density_of_states": {"method": "Our sums over the same levels, in r²SCAN without spin, by our plane-wave PAW DFT code, each broadened by exp(−x²/s²) with s = 0.15 eV, and counting both spins.", "known_error": "It wasn't checked against measurements. A measured Sommerfeld coefficient is larger than the bare one, by the electrons' coupling to vibrations and spins.", "at_the_fermi_level_per_ev_and_atom": 0.53}, "run_times": ["r²SCAN ground state and Kubo–Greenwood sums in our DFT code (100 atoms): 194 s on 16 vCPUs (AMD EPYC)."]}